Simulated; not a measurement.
{"formula": "La8P3NTe4", "space_group": "R-3m", "property": "plasma frequency and Fermi velocity", "method": {"name": "r²SCAN+rVV10", "program": "The DFT code and BoltzTraP2 26.3.1", "known_error": "In our tests on 28 metals, its plasma frequencies missed the measured ones by 13% in the median and were mostly too high, most of all in the magnets Fe and FeSn, at 1.7 and 2.6 times the measured."}, "notes": ["BoltzTraP2 interpolated the bands from 344 irreducible k-points. The sums over the Fermi surface are at 300 K, without spin–orbit coupling. The plasma frequency is Drude's, unscreened. All electrons are taken to have one mean free path λ, which isn't calculated. Correlations that make electrons heavier are left out."], "values": {"plasma_frequency_eV": 2.59, "rms_fermi_velocity_1e5_m_per_s": 4.54, "resistivity_times_mean_free_path_1e-16_ohm_m2": 35.0, "lowest_plasma_frequency_eV": 1.75, "highest_plasma_frequency_eV": 2.92, "resistivity_times_mean_free_path_along_best_axis_1e-16_ohm_m2": 27.8, "resistivity_times_mean_free_path_along_worst_axis_1e-16_ohm_m2": 72.2}, "structure": {"cell": {"a": 8.542, "c": 22.171}, "sites": [["La", "6c", 0, 0, 0.2392], ["La", "18h", 0.1574, 0.8426, 0.5686], ["P", "9d", 0.5, 0, 0.5], ["N", "3b", 0, 0, 0.5], ["Te", "3a", 0, 0, 0], ["Te", "9e", 0.5, 0, 0]], "relaxed_in": "r²SCAN+rVV10", "starting_structure": "a calculated one from the Alexandria database"}, "ground_state": {"method": "r²SCAN+rVV10", "program": "dft", "energy_above_hull_meV_per_atom": 62, "magnetic_order": "none"}, "notes_on_the_results": {"notes": ["The plasma frequency is 2.92 eV in the ab plane and 1.75 along c, with a root mean square of 2.59. On their own k-mesh, these sums have 0.36 states per eV and atom at the Fermi level.", "The resistivity times λ is 27.8 × 10⁻¹⁶ Ω m² in the ab plane and 72.2 along c, with a harmonic mean of 35.0."]}, "run_times": {"this_property": ["r²SCAN+rVV10 single point with band energies, 7 runs (16 atoms, 100 k-points): from 13 s (bands at 28 k-points) to 2.1 min (bands at 320 k-points) on 16 vCPUs, summing to 6.8 min.", "BoltzTraP2, band interpolation and Boltzmann transport, 4 runs (16 atoms, 4 bands): from 2 s (28 irreducible k-points) to 3 s (344 irreducible k-points) on 4 vCPUs (Intel Xeon), summing to 9 s.", "Together these used 1.8 vCPU-hours."]}}